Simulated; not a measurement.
{"formula": "LaY2N3", "space_group": "C2/m", "property": "orbital make-up of the electronic states", "method": {"name": "r²SCAN, with Löwdin's projections of the states", "program": "our DFT code", "known_error": "In our tests on 61 crystals, our DFT code and VASP agreed within 0.05 eV on a centre and 1 point on a share nine times in ten, but another choice of orbitals often changes a share by 10 to 60% of itself, and typically moves a centre by 0.1 eV, or by 0.3 for an early metal's d and 0.7 for a metal's p."}, "notes": ["Our DFT code projects the states on free atoms' orbitals, made orthogonal by Löwdin's method, and our own script averages over energy, so counts and shares are approximate.", "A shell's centre is the mean energy of the middle 80% of its filled states, over all its element's atoms, and its marks are the means around their 10% and 90% points. Its count includes its share of the bonds, so a formally empty shell has one too.", "What a shell has below the lowest energy that is counted, as in the 2s bands of N, O and F, is left out, so its count can be short.", "Energies are from the valence-band top, and states are counted down to −12 eV. A shell may have gaps between its marks, so its centre is a mean and needn't be a level. Weight in a distant band can pull a mark far out, and the centre too.", "The shares of the highest filled and the lowest empty state are means over any states that are degenerate with them. Those within 0.3 eV can differ, since a flatter band nearby can outweigh that state.", "The rest of the states lies in shells that aren't named, such as most elements' outer s, or in no orbital, as between the atoms. Most metals' empty p shells aren't projected on, so their neighbours' counts and shares take in part of that weight.", "The d shells of La and Y are wide enough to take in part of the neighbours' states, so their weight in the filled states can be too high.", "The f shell of La is empty in the free atom, so its count is mixed in from other states, and its weight in the filled states depends much on the projection."], "values": {"filled_shells": {"La 5d": {"electrons_per_atom": 1.5, "centre_eV": -1.76, "lower_mark_eV": -3.5, "upper_mark_eV": -0.7}, "La 4f": {"electrons_per_atom": 0.2, "centre_eV": -1.15, "lower_mark_eV": -4.8, "upper_mark_eV": -0.3}, "Y 4d": {"electrons_per_atom": 1.5, "centre_eV": -1.68, "lower_mark_eV": -5.7, "upper_mark_eV": -0.6}, "N 2p": {"electrons_per_atom": 4.1, "centre_eV": -1.4, "lower_mark_eV": -2.6, "upper_mark_eV": -0.5}}, "shares_within_0.3_eV_of_the_valence_band_top_percent": {"N 2p": 83, "Y 4d": 5, "La 4f": 4, "La 5d": 3, "the rest": 5}, "shares_within_0.3_eV_of_the_conduction_band_bottom_percent": {"Y 4d": 53, "La 5d": 36, "N 2p": 8, "La 4f": 1, "the rest": 1}, "shares_of_the_highest_filled_state_percent": {"N 2p": 90, "La 4f": 7, "the rest": 3}, "shares_of_the_lowest_empty_state_percent": {"Y 4d": 59, "La 5d": 40}}, "structure": {"cell": {"a": 6.165, "b": 10.684, "c": 6.171, "beta": 109.42}, "sites": [["La", "4g", 0, 0.3328, 0], ["Y", "2a", 0, 0, 0], ["Y", "2d", 0, 0.5, 0.5], ["Y", "4h", 0, 0.1636, 0.5], ["N", "4i", 0.2358, 0, 0.7407], ["N", "8j", 0.2478, 0.161, 0.2603]], "relaxed_in": "r²SCAN", "starting_structure": "a calculated one from the Alexandria database"}, "ground_state": {"method": "r²SCAN", "program": "our DFT code", "energy_above_hull_meV_per_atom": 50, "magnetic_order": "none"}, "notes_on_the_results": {"notes": ["The remaining notes are on the crystal's structure and ground state.", "At its size, the gap in r²SCAN is typically 20 to 40% too narrow, by our tests, and can be under half the real one."]}, "run_times": {"this_property": ["Our DFT code, r²SCAN single point with density of states (12 atoms, 180 k-points, 1,210-point k-mesh for the density of states): 32 s on 16 vCPUs (AMD EPYC)."]}}